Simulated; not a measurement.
{"formula": "VFeIrPt", "space_group": "Pmmm", "property": "orbital make-up of the electronic states", "method": {"name": "r²SCAN, with Löwdin's projections of the states", "program": "our DFT code", "known_error": "In our tests on 61 crystals, our DFT code and VASP agreed within 0.05 eV on a centre and 1 point on a share nine times in ten, but another choice of orbitals often changes a share by 10 to 60% of itself, and typically moves a centre by 0.1 eV, or by 0.3 for an early metal's d and 0.7 for a metal's p."}, "notes": ["Our DFT code projects the states on free atoms' orbitals, made orthogonal by Löwdin's method, and our own script averages over energy, so counts and shares are approximate.", "A shell's centre is the mean energy of the middle 80% of its filled states, over all its element's atoms, and its marks are the means around their 10% and 90% points. Its count includes its share of the bonds, so a formally empty shell has one too.", "Energies are from the Fermi level, and states are counted down to −12 eV, or −17 for V 3d. A shell may have gaps between its marks, so its centre is a mean and needn't be a level. Weight in a distant band can pull a mark far out, and the centre too.", "Densities of states are of both spins, and are converged to about 5%, except beside narrow peaks and in dips. Those at the Fermi level are averaged over about 0.1 eV, so beside a steep edge they take in its tail.", "The rest of the states lies in shells that aren't named, such as most elements' outer s, or in no orbital, as between the atoms. Most metals' empty p shells aren't projected on, so their neighbours' counts and shares take in part of that weight.", "These states are calculated without spin–orbit coupling, which would split Ir 5d and Pt 5d.", "The remaining notes are on the crystal's structure and ground state.", "r²SCAN puts the magnetic metals Cr, Fe and Co too low in energy beside many of their compounds, so one that has been made can seem unstable, most of all where that element is among its competing phases.", "r²SCAN can give a metal moments that are too large, or that the real one lacks, and can choose the wrong order."], "values": {"filled_shells": {"V 3d": {"electrons_per_atom": 3.8, "centre_eV": -2.39, "lower_mark_eV": -5.6, "upper_mark_eV": -0.4}, "Fe 3d": {"electrons_per_atom": 6.5, "centre_eV": -3.39, "lower_mark_eV": -5.6, "upper_mark_eV": -0.9}, "Ir 5d": {"electrons_per_atom": 8.1, "centre_eV": -3.32, "lower_mark_eV": -5.9, "upper_mark_eV": -1.1}, "Pt 5d": {"electrons_per_atom": 8.9, "centre_eV": -4.28, "lower_mark_eV": -6.1, "upper_mark_eV": -1.6}}, "states_at_the_fermi_level_per_eV_per_atom": 0.49, "mean_states_per_eV_per_atom_in_ranges_from_the_fermi_level": {"−1.5 to 0 eV": 0.9, "−0.3 to 0 eV": 0.48, "0 to 0.3 eV": 0.52, "0 to 1.5 eV": 0.98}, "shares_at_the_fermi_level_percent": {"V 3d": 49, "Fe 3d": 19, "Ir 5d": 15, "Pt 5d": 9, "the rest": 9}, "states_at_the_fermi_level_per_eV_per_atom_of_its_element": {"V 3d": 0.97, "Fe 3d": 0.37, "Ir 5d": 0.29, "Pt 5d": 0.17}}, "structure": {"cell": {"a": 3.693, "b": 3.824, "c": 3.896}, "sites": [["V", "1a", 0, 0, 0], ["Fe", "1g", 0, 0.5, 0.5], ["Ir", "1f", 0.5, 0.5, 0], ["Pt", "1d", 0.5, 0, 0.5]], "relaxed_in": "r²SCAN", "starting_structure": "a calculated one from the Alexandria database"}, "ground_state": {"method": "r²SCAN", "program": "our DFT code", "energy_above_hull_meV_per_atom": 11, "magnetic_order": "ferrimagnetic"}, "notes_on_the_results": {"notes": ["Within 1.5 eV of the Fermi level the density of states, per eV and atom and averaged over about 0.1 eV, is highest (1.62) at the upper end of that range. Within 1.5 eV of the Fermi level it is lowest (0.47) at +0.45 eV."]}, "run_times": {"this_property": ["Our DFT code, r²SCAN single point with density of states (4 atoms, 810 k-points, 5,202-point k-mesh for the density of states, spin-polarised): 31 s on 16 vCPUs (AMD EPYC)."]}}